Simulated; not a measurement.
{"formula": "CaPtAs", "space_group": "I4_1md", "property": "plasma frequency and Fermi velocity", "method": {"name": "r²SCAN", "program": "The DFT code and BoltzTraP2 26.3.1", "known_error": "In our tests on 28 metals, its plasma frequencies missed the measured ones by 13% in the median and were mostly too high, most of all in the magnets Fe and FeSn, at 1.7 and 2.6 times the measured."}, "notes": ["BoltzTraP2 interpolated the bands from 370 irreducible k-points. The sums over the Fermi surface are at 300 K, without spin–orbit coupling. The plasma frequency is Drude's, unscreened. All electrons are taken to have one mean free path λ, which isn't calculated. Correlations that make electrons heavier are left out."], "values": {"plasma_frequency_eV": 3.14, "rms_fermi_velocity_1e5_m_per_s": 4.71, "resistivity_times_mean_free_path_1e-16_ohm_m2": 24.6, "lowest_plasma_frequency_eV": 2.07, "highest_plasma_frequency_eV": 3.55, "resistivity_times_mean_free_path_along_best_axis_1e-16_ohm_m2": 19.5, "resistivity_times_mean_free_path_along_worst_axis_1e-16_ohm_m2": 52.0}, "structure": {"cell": {"a": 4.193, "c": 43.923}, "sites": [["Ca", "4a", 0, 0, 0], ["Ca", "4a", 0, 0, 0.1663], ["Ca", "4a", 0, 0, 0.3328], ["Pt", "4a", 0, 0, 0.5276], ["Pt", "4a", 0, 0, 0.6936], ["Pt", "4a", 0, 0, 0.8613], ["As", "4a", 0, 0, 0.4721], ["As", "4a", 0, 0, 0.6385], ["As", "4a", 0, 0, 0.8057]], "relaxed_in": "r²SCAN", "starting_structure": "a calculated one from the Materials Project"}, "ground_state": {"method": "r²SCAN", "program": "dft", "energy_above_hull_meV_per_atom": 7, "magnetic_order": "none"}, "notes_on_the_results": {"notes": ["The plasma frequency is 3.55 eV in the ab plane and 2.07 along c, with a root mean square of 3.14.", "The resistivity times λ is 19.5 × 10⁻¹⁶ Ω m² in the ab plane and 52.0 along c, with a harmonic mean of 24.6.", "The remaining notes are on the crystal's structure and ground state.", "The crystal lies 7 meV per atom above another structure of this formula, one from Alexandria in space group I4_1md too but with its atoms arranged differently."]}, "run_times": {"this_property": ["r²SCAN single point with band energies, 7 runs (18 atoms, 121 k-points): from 22 s (bands at 35 k-points) to 2.1 min (bands at 370 k-points) on 16 vCPUs (AMD EPYC), summing to 9.7 min.", "BoltzTraP2, band interpolation and Boltzmann transport, 4 runs (18 atoms, 12 bands): from 4 s (65 irreducible k-points) to 6 s (370 irreducible k-points) on 4 vCPUs (Intel Xeon), summing to 20 s.", "Together these used 2.6 vCPU-hours."]}}